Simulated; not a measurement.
{"formula": "NaSn2(PO4)3", "space_group": "R-3c", "property": "point defect", "of": {"defect": "Al on Sn's site"}, "method": {"name": "HSE06 supercell at one k-point, with the atoms held where r²SCAN left them after a search in PBEsol, and corrected for its size", "program": "VASP 6.6.1, with our DFT code for the band gap and the permittivities, and pydefect 0.10.1 for the correction", "known_error": "Only two deep acceptors' levels were checked, which were 0.06 and 0.13 eV deeper than measured; it binds localised holes less deeply than our study in r²SCAN, by up to 2 eV in the widest gaps."}, "notes": ["Charges from +1 to −1 were calculated, in a supercell of 108 atoms whose images lie 8.9 Å apart. There, at one mean-value k-point, away from Γ, VASP relaxed nine defect structures with PBEsol, and then, with r²SCAN, the best at each charge that the defect held. A relaxation stops, often at its first step in the second functional, once it is predicted to gain under 4 meV more in the first or 8 meV in the second, and that gain is counted. One that runs out of steps may have up to 50 meV left. The size correction (after Kumagai and Oba) uses a static permittivity of 6.2 to 6.7 by axis.", "VASP then ran HSE06 on three of the defect's structures and on the perfect cell, with the atoms held. Those are the states that were stable in r²SCAN or might become so, and the hybrid hasn't tested any other charge. The valence-band top is the perfect cell's highest level, moved by r²SCAN's step from its k-point to the true top, and the gap of 5.4 eV is HSE06's by our DFT code. These values leave out spin–orbit coupling, which hardly changes the ground state's gap.", "Only the nearest neighbours are listed, so longer bonds may be left out.", "The remaining notes are on the crystal's structure and ground state.", "The gap in r²SCAN is typically 20 to 30% too narrow, by our tests."], "caution": "Some of these results are doubtful; see the notes after them.", "structure": {"cell": {"a": 8.673, "c": 22.231}, "sites": [["Na", "6b", 0, 0, 0], ["Sn", "12c", 0, 0, 0.1452], ["P", "18e", 0.2926, 0, 0.25], ["O", "36f", 0.0182, 0.2053, 0.1929], ["O", "36f", 0.0222, 0.1887, 0.9146]], "relaxed_in": "r²SCAN", "starting_structure": "a calculated one from the Materials Project"}, "values": {"host_band_gap_eV": 5.36, "stable_charges": [0, -1], "further_charges_may_be_stable": true, "transition_levels": [{"charges": "0/-1", "above_valence_band_eV": 0.75, "below_conduction_band_eV": 4.61}]}, "ground_state": {"method": "r²SCAN", "program": "our DFT code", "energy_above_hull_meV_per_atom": 0, "magnetic_order": "none"}, "notes_on_the_results": {"notes": ["As the Fermi level rises through the gap, the defect's charge goes from 0 to −1. (0/−1) lies 0.75 eV above the valence-band top and 4.61 eV below the conduction-band bottom. No positive state was found to be stable in the gap (but no starting structure put a second hole into the first one's distortion).", "Counting from the valence-band top, the study from r²SCAN's energies, in the same gap, has (0/−1) at 1.75 eV. That study's energy at a charge of 0 isn't plain r²SCAN's, whose self-interaction tends to spread a carrier. The trapped hole's energy is taken from its orbital, as calculated in the same structure without that carrier.", "At a charge of −1, it has 6 O at 1.88 to 1.93 Å, where Sn had 6 O at 2.01 to 2.04 Å. At a charge of 0, with one unpaired electron and 66% of the atoms' spin on one O, it has 6 O at 1.80 to 2.15 Å, where Sn had 6 O at 2.01 to 2.04 Å.", "With self-interaction taken out, the study in r²SCAN traps a hole 1.75 eV from the valence-band top, at a charge of 0. Methods can differ by half an eV or more on such a carrier, even on one structure.", "HSE06 often makes so wide a gap too narrow, by a few tenths of an eV or, in the widest, by over 2 eV, so levels may lie further from one edge or both than is given, and one just inside the true gap may be missed.", "Another form of this crystal is 1 meV per atom lower, so this one may be unstable to a distortion that this supercell can't hold."]}, "run_times": {"this_property": ["Our DFT code, r²SCAN single point (36 atoms, 25 k-points): 17 s on 4 vCPUs (Intel Xeon).", "Our DFT code, HSE06 single point (36 atoms, 16 k-points): 93 s on 16 vCPUs (Intel Xeon).", "Our DFT code, r²SCAN single point with band energies (36 atoms, 50 k-points, bands at 4 k-points): 30 s on 16 vCPUs (Intel Xeon).", "Our DFT code, r²SCAN DFPT Γ-point phonons, permittivity and Born charges with their ground state (36 atoms, 25 k-points, further k-points of its own for the field's response): 47 s on 16 vCPUs (AMD EPYC).", "pydefect, finite-size charge corrections, 18 runs: 2 to 6 s each on 4 vCPUs (AMD EPYC), summing to 52 s.", "Its runs, timed or not, include those on the perfect crystal, and the semilocal search for the defect's structures."]}}